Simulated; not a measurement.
{"formula": "Hf4AlC2N", "space_group": "P6_3/mmc", "property": "orbital make-up of the electronic states", "method": {"name": "r²SCAN, with Löwdin's projections of the states", "program": "our DFT code", "known_error": "In our tests on 61 crystals, our DFT code and VASP agreed within 0.05 eV on a centre and 1 point on a share nine times in ten, but another choice of orbitals often changes a share by 10 to 60% of itself, and typically moves a centre by 0.1 eV, or by 0.3 for an early metal's d and 0.7 for a metal's p."}, "notes": ["Our DFT code projects the states on free atoms' orbitals, made orthogonal by Löwdin's method, and our own script averages over energy, so counts and shares are approximate.", "A shell's centre is the mean energy of the middle 80% of its filled states, over all its element's atoms, and its marks are the means around their 10% and 90% points. Its count includes its share of the bonds, so a formally empty shell has one too.", "What a shell has below the lowest energy that is counted, as in the 2s bands of N, O and F, is left out, so its count can be short.", "Energies are from the Fermi level, and states are counted down to −12 eV. A shell may have gaps between its marks, so its centre is a mean and needn't be a level. Weight in a distant band can pull a mark far out, and the centre too.", "Densities of states are of both spins, and are converged to about 5%, except beside narrow peaks and in dips. Those at the Fermi level are averaged over about 0.1 eV, so beside a steep edge they take in its tail.", "The rest of the states lies in shells that aren't named, such as most elements' outer s, or in no orbital, as between the atoms. Most metals' empty p shells aren't projected on, so their neighbours' counts and shares take in part of that weight.", "These states are calculated without spin–orbit coupling, which would split Hf 5d."], "values": {"filled_shells": {"Hf 5d": {"electrons_per_atom": 2.7, "centre_eV": -3.36, "lower_mark_eV": -8.0, "upper_mark_eV": -0.6}, "Al 3p": {"electrons_per_atom": 2.2, "centre_eV": -2.29, "lower_mark_eV": -6.0, "upper_mark_eV": -0.7}, "C 2p": {"electrons_per_atom": 3.3, "centre_eV": -3.54, "lower_mark_eV": -5.4, "upper_mark_eV": -2.2}, "N 2p": {"electrons_per_atom": 4.2, "centre_eV": -4.9, "lower_mark_eV": -6.4, "upper_mark_eV": -2.8}}, "states_at_the_fermi_level_per_eV_per_atom": 0.37, "mean_states_per_eV_per_atom_in_ranges_from_the_fermi_level": {"−1.5 to 0 eV": 0.35, "−0.3 to 0 eV": 0.37, "0 to 0.3 eV": 0.38, "0 to 1.5 eV": 0.21}, "shares_at_the_fermi_level_percent": {"Hf 5d": 78, "C 2p": 6, "Al 3p": 6, "N 2p": 5, "the rest": 5}, "states_at_the_fermi_level_per_eV_per_atom_of_its_element": {"Hf 5d": 0.57, "Al 3p": 0.17, "C 2p": 0.089, "N 2p": 0.16}}, "structure": {"cell": {"a": 3.249, "c": 24.906}, "sites": [["Hf", "4e", 0, 0, 0.1572], ["Hf", "4f", "1/3", "2/3", 0.0543], ["Al", "2c", "1/3", "2/3", 0.25], ["C", "4f", "1/3", "2/3", 0.6067], ["N", "2a", 0, 0, 0]], "relaxed_in": "r²SCAN", "starting_structure": "a calculated one, made by putting other elements into a structure from the Materials Project or the Crystallography Open Database and relaxing it with the learned potential PET-OMat"}, "ground_state": {"method": "r²SCAN", "program": "our DFT code", "energy_above_hull_meV_per_atom": 25, "magnetic_order": "none"}, "notes_on_the_results": {"notes": ["Within 1.5 eV of the Fermi level the density of states, per eV and atom and averaged over about 0.1 eV, is highest (0.55) at the lower end of that range. Within 1.5 eV of the Fermi level it is lowest (0.11) at +1.00 eV."]}, "run_times": {"this_property": ["Our DFT code, r²SCAN single point with density of states (16 atoms, 507 k-points, 1,587-point k-mesh for the density of states): 22 s on 16 vCPUs (AMD EPYC)."]}}